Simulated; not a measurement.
{"formula": "Ag2MgSiSe3S", "space_group": "Cm", "property": "point defect", "of": {"defect": "Se on S's site"}, "method": {"name": "HSE06 supercell at one k-point, with the atoms held where r²SCAN left them after a search in PBEsol, and corrected for its size", "program": "VASP 6.6.1, with our DFT code for the band gap and the permittivities, and pydefect 0.10.1 for the correction", "known_error": "This sort of defect wasn't checked systematically, but donors' levels deeper than 0.1 eV were 0.3 eV from measured ones on average, and anion vacancies' 0.5 eV."}, "notes": ["Charges from +2 to −2 were calculated, in a supercell of 48 atoms whose images lie 10.8 Å apart. There, at one mean-value k-point, away from Γ, VASP relaxed 15 defect structures with PBEsol, and then, with r²SCAN, the best at each charge that the defect held. A relaxation stops, often at its first step in the second functional, once it is predicted to gain under 4 meV more in the first or 8 meV in the second, and that gain is counted. One that runs out of steps may have up to 50 meV left. The size correction (after Kumagai and Oba) uses a static permittivity of 8.3 to 8.6 by axis.", "VASP then ran HSE06 on one of the defect's structures and on the perfect cell, with the atoms held. Those are the states that were stable in r²SCAN or might become so, and the hybrid hasn't tested any other charge. The valence-band top is the perfect cell's highest level, moved by r²SCAN's step from its k-point to the true top, and the gap of 1.9 eV is HSE06's by our DFT code.", "An electron that might trap itself beside it wasn't sought. Only the nearest neighbours are listed, so longer bonds may be left out.", "The remaining notes are on the crystal's structure and ground state.", "r²SCAN puts Cu's and Ag's filled d levels too high, so such a compound's gap is typically 0.6 to 1.1 eV too narrow, and can close."], "values": {"host_band_gap_eV": 1.9, "stable_charges": [0], "transition_levels": []}, "structure": {"cell": {"a": 7.998, "b": 8.095, "c": 7.183, "beta": 123.52}, "sites": [["Ag", "4b", 0, 0.2327, 0], ["Mg", "2a", 0.4898, 0, 0.482], ["Si", "2a", 1.0006, 0, 0.4858], ["Se", "2a", 0.6573, 0, 0.2548], ["Se", "4b", 0.1082, 0.2273, 0.7121], ["S", "2a", 0.1167, 0, 0.2787]], "relaxed_in": "r²SCAN", "starting_structure": "a calculated one from the Open Quantum Materials Database"}, "ground_state": {"method": "r²SCAN", "program": "our DFT code", "energy_above_hull_meV_per_atom": 54, "magnetic_order": "none"}, "notes_on_the_results": {"notes": ["The defect is neutral at every Fermi level, with no level found in the gap. No positive state was found to be stable in the gap. No negative state was found to be stable in the gap.", "Counting from the valence-band top, the study from r²SCAN's energies, in the same gap, has no level in the gap.", "At a charge of 0, it has 1 Si at 2.29 Å, 1 Mg at 2.60 Å and 2 Ag at 2.61 Å, where S had 1 Si at 2.15 Å, 1 Mg at 2.49 Å and 2 Ag at 2.52 Å."]}, "run_times": {"this_property": ["Our DFT code, r²SCAN single point (8 atoms, 60 k-points): 12 s on 4 vCPUs (AMD EPYC).", "Our DFT code, HSE06 single point with band energies (8 atoms, 75 k-points, bands at 1 k-point): 1.7 min on 16 vCPUs (AMD EPYC).", "Our DFT code, r²SCAN single point with band energies (8 atoms, 100 k-points, bands at 4 k-points): 18 s on 4 vCPUs (AMD EPYC).", "Our DFT code, r²SCAN DFPT Γ-point phonons, permittivity and Born charges with their ground state (8 atoms, 128 k-points, further k-points of its own for the field's response): 88 s on 16 vCPUs (AMD EPYC).", "pydefect, finite-size charge corrections, 13 runs: 2 to 3 s each on 4 vCPUs, summing to 32 s.", "Its runs, timed or not, include those on the perfect crystal, and the semilocal search for the defect's structures."]}}